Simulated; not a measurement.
{"formula": "Be4B", "space_group": "P4/nmm", "property": "the elastic constants, and the bulk, shear and Young's moduli", "method": {"name": "small strains, starting from the crystal as relaxed in r²SCAN+D3", "program": "our DFT code", "run_in": "r²SCAN+D3", "as_run": ["Our DFT code strained the relaxed crystal, in r²SCAN+D3."], "in_general": "The cell is strained slightly along each independent direction, its atoms are relaxed, and the elastic constants are read from the stresses, in the ground state's own method and magnetic order. The moduli are Hill's means for a dense polycrystal at 0 K. They say how a perfect crystal gives at first, and nothing of when it yields or breaks. Our DFT code, VASP or ABINIT gives the forces and stresses, and our own scripts fit the constants to them. Outside our DFT code they also relax the atoms, and they correct VASP's stress for its cutoff."}, "notes": ["Our DFT code strained the relaxed crystal, in r²SCAN+D3."], "structure": {"origin_choice": 2, "cell": {"a": 3.324, "c": 6.948}, "sites": [["Be", "2a", 0.75, 0.25, 0], ["Be", "2c", 0.25, 0.25, 0.4811], ["Be", "4f", 0.75, 0.25, 0.3053], ["B", "2c", 0.25, 0.25, 0.1691]], "relaxed_in": "r²SCAN+D3", "starting_structure": "a measured one from the Crystallography Open Database"}, "values": {"bulk_modulus_in_GPa": 145, "shear_modulus_in_GPa": 167, "Young's_modulus_in_GPa": 362}, "notes_on_the_results": {"notes": ["Elastic constants in GPa (atoms relaxed under strains of about 2%, x along a and y in the plane of a and b): C₁₁ = 401, C₁₂ = −20.4, C₁₃ = 50.7, C₃₃ = 338, C₄₄ = 191, C₆₆ = 121.", "A polycrystal, by Hill's mean: bulk modulus 145 GPa, shear modulus 167 GPa, Young's modulus 362 GPa, Poisson's ratio 0.08."]}, "run_times": {"this_calculation": ["Our DFT code, r²SCAN+D3 relaxation in a fixed cell for the elastic constants, 4 runs (10 atoms, 4,000 k-points): from 14 s (4 steps) to 33 s (5 steps) on 16 vCPUs (AMD EPYC), summing to 96 s."]}}